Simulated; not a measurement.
{"formula": "Ga2GeO5", "space_group": "Cmcm", "property": "relaxed structure and formation energy", "method": {"name": "r²SCAN", "program": "dft", "known_error": "On oxides and halides in our tests, it missed measured formation enthalpies by 0.07 eV per atom and volumes by 1% on average. Its competing phases and elements may have used one too. Put on one zero, their energies agreed within 0.13 meV per atom in nine of ten, but about one magnetic run in fifty ended in another state."}, "notes": ["A learned potential took the relaxation's first steps, and DFT finished it. No distortion of lower symmetry was looked for, except any that an order of spins or orbitals brings, so the crystal may be unstable against one.", "The hull is built from a list of measured and predicted phases of these elements, in the same method. Most of those were relaxed by a learned potential and then loosely by DFT, which in a few left the potential's cell as it was.", "A label such as O1 counts that element's sites, in the structure's order.", "The formation energy is relative to α-Ga, diamond Ge and O₂ molecules.", "Our list of phases has no other structure of this formula, so none was compared.", "The gap in r²SCAN is typically 20 to 30% too narrow, by our tests."], "structure": {"cell": {"a": 3.65, "b": 9.767, "c": 9.594}, "sites": [["Ga", "8f", 0, 0.133, 0.0678], ["Ge", "4c", 0, 0.8149, 0.25], ["O", "4c", 0, 0.2566, 0.25], ["O", "8f", 0, 0.0549, 0.6157], ["O", "8f", 0, 0.3112, 0.589]], "relaxed_in": "r²SCAN", "before_relaxation": {"source": "a calculated one from the Alexandria database", "space_group": "Cmcm", "cell": {"a": 3.705, "b": 9.917, "c": 9.722}, "sites": [["Ga", "8f", 0, 0.1334, 0.0673], ["Ge", "4c", 0, 0.8163, 0.25], ["O", "4c", 0, 0.2558, 0.25], ["O", "8f", 0, 0.0542, 0.6154], ["O", "8f", 0, 0.3097, 0.5888]]}}, "values": {"formation_energy_eV_per_atom": -1.93, "energy_above_hull_meV_per_atom": 56, "cohesive_energy_eV_per_atom": 4.9, "band_gap_eV": 3.45, "gap_is_direct": false, "least_direct_gap_eV": 3.63, "density_g_per_cm3": 5.67, "volume_Å3_per_atom": 10.69, "magnetic_order": "none", "dimensions_of_bonding": 3, "is_polar": false, "nearest_neighbours_Å": {"Ge–O": 1.81, "Ga–O": 1.89}, "neighbours": {"Ga": "6 O at 1.89 to 2.30 Å", "Ge": "6 O (2 at 1.81, 2 at 1.91 and 2 at 1.98 Å) [GeO₆ octahedron, angles 79 to 103°]", "O1": "2 Ge at 1.91 Å (145° apart) and 2 Ga at 2.12 Å", "O2": "1 Ge at 1.81 Å and 2 Ga at 1.89 and 1.92 Å", "O3": "3 Ga (2 at 1.92 and 1 at 2.30 Å) and 1 Ge at 1.98 Å"}, "shortest_distances_of_other_pairs_Å": {"Ga–Ga": 2.91, "Ga–Ge": 3.09, "Ge–Ge": 3.65}, "lowest_mixture_of_other_formulas": [{"formula": "Ga2O3", "space_group": "C2/m", "share_of_atoms": 0.625, "formation_energy_eV_per_atom": -2.087, "structure_is_from": "the Materials Project"}, {"formula": "GeO2", "space_group": "P4_2/mnm", "share_of_atoms": 0.375, "formation_energy_eV_per_atom": -1.818, "structure_is_from": "the Materials Project"}], "energy_above_that_mixture_meV_per_atom": 56}, "measured": ["Measured on Ga2GeO5 (Pnnm): density 4.98 g/cm³."], "notes_on_the_results": {"notes": ["Through its 6 O, Ga shares edges with 3 Ga and 3 Ge, and corners with 3 Ga (Ga–O–Ga 111 to 145°) and 1 Ge. Through its 6 O, Ge shares edges with 6 Ga, and corners with 2 Ga and 2 Ge (Ge–O–Ge 145°).", "No moments survive from a start with parallel spins.", "The band gap is indirect, from a point near k = (0.44, 0.78, 0) to Γ. The least direct gap lies at Γ. Here k is in the reciprocal axes of the conventional cell."]}, "run_times": {"relaxation_and_ground_state": ["r²SCAN single point, 2 runs (16 atoms): 13 s (81 k-points, spin-polarised) and 18 s (240 k-points) on 4 vCPUs (AMD EPYC).", "r²SCAN relaxation (16 atoms, 81 k-points, 6 steps): 19 s on 4 vCPUs (AMD EPYC).", "r²SCAN single point with band energies (16 atoms, 81 k-points, bands at 85 k-points): 8 s on 16 vCPUs (AMD EPYC).", "r²SCAN single point with band energies (16 atoms, 81 k-points, bands at 14 k-points): 11 s on 4 vCPUs (AMD EPYC).", "Together these used 6.2 vCPU-minutes."]}}